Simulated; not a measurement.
{"formula": "C10H28Cl2N2O2S2", "space_group": "P-1", "property": "relaxed structure and formation energy", "method": {"name": "r²SCAN+rVV10", "program": "dft", "known_error": "On molecular and organic crystals with hydrogen in our tests, none with a Hubbard U, it put 14 formation energies 0.1 eV per atom below their measured enthalpies, and made volumes 5% too small, on average. Its competing phases and elements may have used any of our builds. Put on one zero, their energies agreed within 0.13 meV per atom in nine of ten, but about one magnetic run in fifty ended in another state."}, "notes": ["The hull is built from a list of measured and predicted phases of these elements, in the same method. Most of those were relaxed by a learned potential and then loosely by DFT, which in a few left the potential's cell as it was.", "The formation energy leaves out zero-point energy, which matters with so much hydrogen, and in our tests those of compounds rich in N–H bonds lay 0.06 to 0.19 eV per atom below their measured enthalpies.", "The cohesive energy is relative to free atoms, and not to free molecules.", "An organic compound can lie far above the hull and still keep, since its bonds change only over high barriers.", "The groups are judged by their atoms' distances, and leave out bonds to metals.", "A label such as C1 counts that element's sites, in the structure's order.", "The formation energy is relative to graphite, H₂ molecules, O₂ molecules, N₂ molecules, orthorhombic S₈ and Cl₂ molecules.", "Our list of phases has no other structure of this formula, so none was compared.", "In a crystal of molecules, the gap in r²SCAN+rVV10 was typically 35 to 45% narrower than by G₀W₀ in our tests."], "structure": {"cell": {"a": 5.778, "b": 7.952, "c": 9.388, "alpha": 90.21, "beta": 78.66, "gamma": 75.34}, "sites": [["C", "2i", 0.0743, 0.3189, 0.4511], ["C", "2i", 0.1103, 0.5519, 0.6165], ["C", "2i", 0.1182, 0.7222, -0.0006], ["C", "2i", 0.2516, 0.4039, 0.5045], ["C", "2i", 0.4197, 0.7337, 0.1822], ["H", "2i", 0.0144, 0.5001, 0.7121], ["H", "2i", -0.032, 0.7938, 0.0849], ["H", "2i", 0.0213, 0.7381, 0.4573], ["H", "2i", 0.0741, 0.7494, 0.8931], ["H", "2i", 0.0869, 0.1012, 0.3266], ["H", "2i", 0.1667, 0.5827, 0.0158], ["H", "2i", 0.234, 0.6183, 0.6532], ["H", "2i", 0.2923, 0.2143, 0.2481], ["H", "2i", 0.2518, 0.7949, 0.2603], ["H", "2i", 0.3476, 0.0899, 0.3868], ["H", "2i", 0.3552, 0.4547, 0.4116], ["H", "2i", 0.3825, 0.3064, 0.5505], ["H", "2i", 0.4278, 0.2221, 0.7931], ["H", "2i", 0.455, 0.592, 0.1784], ["O", "2i", 0.4093, 0.3092, 0.1005], ["N", "2i", 0.2098, 0.1703, 0.3456], ["S", "2i", 0.3759, 0.8058, 1.0063], ["Cl", "2i", 0.2202, 0.993, 0.6748]], "relaxed_in": "r²SCAN+rVV10", "before_relaxation": {"source": "a measured one from the Crystallography Open Database", "space_group": "P-1", "cell": {"a": 5.863, "b": 8.248, "c": 9.596, "alpha": 89.66, "beta": 76.93, "gamma": 75.82}, "sites": [["C", "2i", 0.0682, 0.323, 0.4602], ["C", "2i", 0.1029, 0.556, 0.6116], ["C", "2i", 0.1283, 0.7258, 0.002], ["C", "2i", 0.2425, 0.4051, 0.5095], ["C", "2i", 0.4271, 0.7449, 0.1706], ["H", "2i", 0.005, 0.524, 0.6943], ["H", "2i", 0.013, 0.772, 0.078], ["H", "2i", 0.021, 0.72, 0.461], ["H", "2i", 0.09, 0.748, 0.913], ["H", "2i", 0.106, 0.112, 0.338], ["H", "2i", 0.174, 0.61, 0.014], ["H", "2i", 0.208, 0.615, 0.643], ["H", "2i", 0.288, 0.2, 0.275], ["H", "2i", 0.302, 0.791, 0.237], ["H", "2i", 0.304, 0.11, 0.398], ["H", "2i", 0.338, 0.442, 0.427], ["H", "2i", 0.355, 0.325, 0.551], ["H", "2i", 0.453, 0.21, 0.809], ["H", "2i", 0.461, 0.622, 0.167], ["O", "2i", 0.4097, 0.3009, 0.1078], ["N", "2i", 0.2028, 0.1753, 0.3614], ["S", "2i", 0.3806, 0.8084, 0.9993], ["Cl", "2i", 0.2171, 0.9867, 0.6697]]}}, "values": {"formation_energy_eV_per_atom": -0.337, "energy_above_hull_meV_per_atom": 99, "cohesive_energy_eV_per_atom": 3.96, "band_gap_eV": 5.01, "gap_is_direct": false, "least_direct_gap_eV": 5.09, "density_g_per_cm3": 1.4, "volume_Å3_per_atom": 8.88, "magnetic_order": "none", "covalent_groups_of_non_metals_per_formula_unit": {"C6H16N2": 1, "C2H6OS": 2}, "dimensions_of_bonding": 0, "is_polar": false, "nearest_neighbours_Å": {"H–N": 1.03, "C–H": 1.09, "O–S": 1.52, "H–Cl": 2.1}, "neighbours": {"C1": "1 H at 1.09 Å, 1 N at 1.49 Å and 2 C at 1.52 Å", "C2 and C4": "2 H at 1.09 to 1.10 Å (107 to 108° apart) and 2 C at 1.52 Å (C–C–C 109 to 110°)", "C3 and C5": "3 H at 1.09 Å and 1 S at 1.79 Å", "H1, H2, H3, H4, H6, H7, H9, H11, H12, H13 and H14": "1 C at 1.09 to 1.10 Å", "H5": "1 N at 1.04 Å, facing 1 Cl at 2.10 Å (N–H···Cl 166°)", "H8": "1 N at 1.05 Å, facing 1 O at 1.69 Å (N–H···O 173°)", "H10": "1 N at 1.03 Å, facing 1 Cl at 2.37 Å (N–H···Cl 136°)", "O": "1 S at 1.52 Å", "N": "3 H (1 at 1.03, 1 at 1.04 and 1 at 1.05 Å) and 1 C at 1.49 Å", "S": "1 O at 1.52 Å and 2 C at 1.79 Å", "Cl": "1 H at 2.10 Å"}, "lowest_mixture_of_other_formulas": [{"formula": "CH4", "space_group": "I-43m", "share_of_atoms": 0.435, "formation_energy_eV_per_atom": -0.258, "structure_is_from": "the Materials Project"}, {"formula": "NH4Cl", "space_group": "P-43m", "share_of_atoms": 0.261, "formation_energy_eV_per_atom": -0.706, "structure_is_from": "the Materials Project"}, {"formula": "H2O", "space_group": "R-3", "share_of_atoms": 0.13, "formation_energy_eV_per_atom": -1.067, "structure_is_from": "the Materials Project"}, {"formula": "C", "share_of_atoms": 0.13}, {"formula": "S", "share_of_atoms": 0.043}], "energy_above_that_mixture_meV_per_atom": 99}, "measured": ["Measured at an unlisted temperature: a = 5.863 Å, b = 8.248 Å, c = 9.596 Å, α = 89.66°, β = 76.93° and γ = 75.82° (Baisch et al., CrystEngComm, 2008; COD 7202450). The relaxed volume is 6.7% smaller. In the measured cell, the relaxed fractional coordinates put every atom but H within 0.16 Å of its measured place, and every H within 0.33 Å. A measured place of H is often rough, above all where it was found with X-rays, which hardly see H and put it too near the atom that it is bonded to.", "Measured: volume 9.51 Å³/atom (296 K, diffraction)."], "notes_on_the_results": {"notes": ["DFT reaches this structure both by itself and after a learned potential has taken the relaxation's first steps. No distortion of lower symmetry was looked for, except any that an order of spins or orbitals brings, so the crystal may be unstable against one.", "Its volume ends 7% smaller than in the measured structure from which it began. The calculation leaves out thermal and zero-point expansion.", "The strongest bonds, judged by their lengths, form separate C₆H₁₆N₂ and C₂H₆OS groups and single Cl atoms, and the shortest contact between those is H–O at 1.69 Å. Between atoms other than H it is O–N at 2.73 Å.", "No moments survive from a start with parallel spins.", "The band gap is indirect, from the zone-boundary point k = (0, 0, 0.5) to a point near k = (0.28, −0.17, 0.19). The least direct gap lies at a point near k = (0.26, −0.14, 0.16). Here k is in the reciprocal axes of the conventional cell."]}, "run_times": {"relaxation_and_ground_state": ["The learned potential PET-MAD, first guess at the structure, which DFT may not use (46 atoms): 27 s on 4 vCPUs (Intel Xeon).", "r²SCAN+rVV10 single point, 2 runs (46 atoms, 24 k-points, spin-polarised): 11 to 12 s each on 16 vCPUs (AMD EPYC).", "r²SCAN+rVV10 relaxation, 3 runs (46 atoms): from 16 s (96 k-points, 2 steps) to 21 s (16 k-points, 10 steps) on 16 vCPUs (AMD EPYC), summing to 57 s.", "r²SCAN+rVV10 single point with band energies, 3 runs (46 atoms, 24 k-points): from 7 s (bands at 23 k-points) to 14 s (bands at 117 k-points) on 16 vCPUs (AMD EPYC), summing to 28 s.", "Together these used 31 vCPU-minutes."]}}